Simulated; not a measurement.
{"fragment": "CH3C", "formula": "C2H3", "face": "Ir(211)", "about": "Part of a network of reactions for the thermal atomic layer deposition of Ir on itself. The slab was cut from the crystal at rev-vdW-DF2's lattice (a = 3.859 Å), and is 8.5 Å thick, with its lowest 50% of atoms held. It has (111) terraces three atoms wide, between (100) steps. In rev-vdW-DF2's tests of this slab with Cl, CO and an adatom, a finer k-mesh than the energies' moved an energy of adsorption by up to 0.008 eV (0.4%), a wider cell (where the site was the same) by 0.009 eV (0.5%), and more held layers by 0.02 eV (1.2%), where the percentages are of those energies' mean size.", "method": "Plane-wave PAW DFT. rev-vdW-DF2 made the structures and vibrations, from starts that learned potentials proposed, and r²SCAN+rVV10, optB88-vdW and RPBE are single points on those structures. optB88-vdW is close kin to rev-vdW-DF2, so their agreement shows little, and RPBE has no dispersion, so it binds large fragments too weakly. A star marks what is adsorbed. Each fragment is alone in its cell on a clean face, where a film that grows is crowded and rough. Energies are electronic, with no zero-point energy unless they say so. The slab is Ir72, with its lowest 36 atoms held, in a cell of 1.09 nm² by 25 Å, with a dipole correction. Its k-mesh is 2×2 shifted for structures and 3×3 shifted for energies, which are extrapolated from a Gaussian smearing of 0.2 eV. Each energy had a search for lower electronic states. rev-vdW-DF2's also tested for a magnet, and the other methods have spin only where it found one. Free molecules and solids were relaxed in rev-vdW-DF2 too, in cells and meshes of their own, and each method has one cutoff for them and the slab. Atoms count as bonded within 1.22 times the sum of their covalent radii plus 0.1 Å, and hollows of different stacking aren't told apart. Wavenumbers are with the slab held still, so by the reduced mass the stretch of a bond to one of its atoms is too low, by up to about half where that atom is much the lighter.", "search": "The learned potential PET-MAD relaxed 40 starts, which were made by docking it at random sites. It then tried 16 changes to the lowest. Another learned potential relaxed 96 more starts. DFT relaxed 5 of the proposed structures.", "known_errors": ["Against 9 binding energies of H, O and small molecules on Ru, Rh and Ir, derived from measurements, the mean absolute error was 0.33 eV (29% of the mean size) in rev-vdW-DF2, 0.49 (43%) in r²SCAN+rVV10, 0.33 (29%) in optB88-vdW and 0.29 (25%) in RPBE. In rev-vdW-DF2, all of them were too strong. RPBE's error is mostly that of NH₃ and two alkanes, which it binds too weakly or not at all. In rev-vdW-DF2, 7 differences between them of over 0.2 eV (0.61 on average) were 25% off, and 100% had the right sign. So rev-vdW-DF2 missed our pass mark (0.2 eV and 25%, with differences under 50% off and 85% right in sign). Trends between faces are barely tested. No measured case had a halogen, a precursor or a large ligand, or was on Mo or a compound.", "A random 75 early fragments were searched again, about three times as hard and from another seed. In rev-vdW-DF2 that found a state over 0.1 eV lower (3% of a mean formation energy) in 6 of them, by at most 0.8 eV. The larger ones among them had had about 50 to 65 starts on PET-MAD, where later ones have 112."], "formation_energy_eV": {"reaction": "2 CH4(g) → CH3C* + 2.5 H2(g)", "rev-vdW-DF2": 0.73, "r²SCAN+rVV10": 0.8, "optB88-vdW": 0.78, "RPBE": 1.37, "range": "0.64 eV, 70% of their mean size (0.07 eV without RPBE)", "signs": "agree"}, "in_rev-vdW-DF2": {"bonded": "C to 3 Ir", "bonds_to_the_slab_Å": {"C1–Ir(s)": [2.01, 2.01, 2.05]}, "own_bonds_Å": {"C1–C2": 1.49, "C2–H3": 1.1, "C2–H4": 1.1, "C2–H5": 1.1}, "bader_charge_e": -0.25, "bader_charges_e": {"C1": -0.39, "C2": 0.03, "H3": 0.04, "H4": 0.04, "H5": 0.04}, "work_function_eV": {"clean": 5.53, "with_it": 5.14}, "d_band_centre_of_the_bonded_atoms_when_clean_eV": -2.03, "largest_move_of_a_slab_atom_Å": 0.09, "wavenumbers_cm-1": "136 145 152 394 413 456 954 962 1096 1328 1399 1400 2920 2987 2990", "poses_and_their_eV_above_it_on_the_structures_mesh": [["C to 3 Ir", 0.0], ["C to 2 Ir", 0.07], ["C to 4 Ir", 0.22]], "structure_Å": "C1 0.00 0.00 1.02; C2 -0.32 -0.38 2.43; H3 -1.39 -0.28 2.63; H4 0.23 0.26 3.14; H5 -0.02 -1.43 2.62; Ir(s) -0.75 -0.92 -0.66; Ir(s) 1.77 -0.07 0.06; Ir(s) -0.43 1.72 0.06"}, "run_times": ["a search for a fragment's poses with the learned potential PET-MAD (77 atoms): 149 s on 16 vCPUs (AMD EPYC).", "relaxations with a learned potential, and not DFT (77 atoms): 11 s on one shared H100.", "rev-vdW-DF2 relaxation of a slab, 6 runs (72 to 77 atoms): 37 to 246 s each on 16 vCPUs (AMD EPYC, Intel Xeon).", "rev-vdW-DF2 single point on a slab, with a search for lower electronic states, 4 runs (72 to 77 atoms): 23 to 886 s each on 16 vCPUs (AMD EPYC, Intel Xeon).", "r²SCAN+rVV10 single point on a slab, with a search for lower electronic states, 2 runs (72 to 77 atoms): 120 to 199 s each on 16 vCPUs (AMD EPYC).", "optB88-vdW single point on a slab, with a search for lower electronic states, 2 runs (72 to 77 atoms): 48 to 108 s each on 16 vCPUs (AMD EPYC, Intel Xeon).", "RPBE single point on a slab, with a search for lower electronic states, 2 runs (72 to 77 atoms): 37 to 54 s each on 16 vCPUs (AMD EPYC).", "rev-vdW-DF2 force constants of an adsorbate by finite differences in the DFT code (77 atoms): 651 s on 16 vCPUs (AMD EPYC)."]}